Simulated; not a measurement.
{"formula": "AgZnInTe3", "space_group": "Cm", "property": "point defect", "of": {"defect": "Zn on In's site"}, "method": {"name": "HSE06 supercell at one k-point, with the atoms held where r²SCAN+rVV10 left them after a search in PBEsol, and corrected for its size", "program": "VASP 6.6.1, with our DFT code for the band gap and the permittivities, and pydefect 0.10.1 for the correction", "known_error": "This sort of defect wasn't checked systematically, but donors' levels deeper than 0.1 eV were 0.3 eV from measured ones on average, and anion vacancies' 0.5 eV."}, "notes": ["Charges from +1 to −1 were calculated, in a supercell of 48 atoms whose images lie 10.9 Å apart. There, at one mean-value k-point, away from Γ, VASP relaxed eight defect structures with PBEsol, and then, with r²SCAN+rVV10, the best at each charge that the defect held. A relaxation stops, often at its first step in the second functional, once it is predicted to gain under 4 meV more in the first or 8 meV in the second, and that gain is counted. One that runs out of steps may have up to 50 meV left. The size correction (after Kumagai and Oba) uses a static permittivity of 11.3 to 12.0 by axis.", "Only the nearest neighbours are listed, so longer bonds may be left out.", "A shallow level's depth isn't the hybrid's own, since the model takes its mass and permittivity from the study in r²SCAN.", "The remaining notes are on the crystal's structure and ground state.", "r²SCAN+rVV10 puts Cu's and Ag's filled d levels too high, so such a compound's gap is typically 0.6 to 1.1 eV too narrow, and can close.", "With spin–orbit coupling a gap in r²SCAN+rVV10 is usually too narrow, so it needn't be nearer the real one than the gap without."], "structure": {"cell": {"a": 14.823, "b": 4.45, "c": 6.367, "beta": 115.52}, "sites": [["Ag", "2a", 0, 0, 0], ["Zn", "2a", 0.3389, 0, 0.3382], ["In", "2a", 0.6688, 0, 0.6552], ["Te", "2a", 0.1746, 0, 0.9364], ["Te", "2a", 0.4945, 0, 0.2489], ["Te", "2a", 0.8377, 0, 0.5656]], "relaxed_in": "r²SCAN+rVV10", "starting_structure": "a calculated one, made by putting other elements into a structure from the Materials Project or the Crystallography Open Database and relaxing it with the learned potential PET-OMat"}, "values": {"host_band_gap_eV": 1.02, "stable_charges": [0, -1], "transition_levels": [{"charges": "0/-1", "above_valence_band_eV": 0.03, "below_conduction_band_eV": 0.99, "kind": "shallow acceptor"}]}, "ground_state": {"method": "r²SCAN+rVV10", "program": "our DFT code", "energy_above_hull_meV_per_atom": 14, "magnetic_order": "none"}, "notes_on_the_results": {"notes": ["VASP then ran HSE06 on two of the defect's structures and on the perfect cell, with the atoms held. Those are the states that were stable in r²SCAN or might become so, and the hybrid hasn't tested any other charge. The valence-band top is the perfect cell's highest level, moved by r²SCAN's step from its k-point to the true top, and the gap of 1.0 eV is HSE06's by our DFT code. These values leave out spin–orbit coupling, which narrows the ground state's gap by 0.12 eV.", "As the Fermi level rises through the gap, the defect's charge goes from 0 to −1. (0/−1) is shallow: no deeper state of its hole was found, and a hydrogen-like model with a calculated band mass of 0.29 free-electron masses binds it by roughly 0.029 eV. No positive state was found to be stable in the gap.", "Counting from the valence-band top, the study from r²SCAN+rVV10's energies, in the same gap, has (0/−1) shallow, about 0.029 eV from the valence-band top by a hydrogen-like model.", "At a charge of −1, it has 4 Te at 2.59 to 2.68 Å, where In had 4 Te at 2.76 to 2.83 Å."]}, "run_times": {"this_property": ["Our DFT code, r²SCAN single point, 2 runs (6 atoms): 9 s (48 k-points) and 20 s (192 k-points) on 4 vCPUs (AMD EPYC).", "Our DFT code, r²SCAN single point with band energies (6 atoms, 135 k-points, bands at 164 k-points): 15 s on 16 vCPUs (AMD EPYC).", "Our DFT code, r²SCAN single point with band energies, 2 runs (6 atoms, 135 k-points): 21 s (bands at 16 k-points) and 30 s (bands at 4 k-points) on 4 vCPUs (AMD EPYC).", "Our DFT code, HSE06 single point with band energies (6 atoms, 72 k-points, bands at 1 k-point): 72 s on 16 vCPUs (AMD EPYC).", "Our DFT code, HSE06 single point (6 atoms, 72 k-points): 63 s on 16 vCPUs (AMD EPYC).", "Our DFT code, r²SCAN DFPT Γ-point phonons, permittivity and Born charges with their ground state (6 atoms, 192 k-points, further k-points of its own for the field's response): 1.7 min on 16 vCPUs (AMD EPYC).", "pydefect, finite-size charge corrections, 13 runs: 2 to 3 s each on 4 vCPUs (AMD EPYC), summing to 34 s.", "Its runs, timed or not, include those on the perfect crystal, and the semilocal search for the defect's structures."]}}